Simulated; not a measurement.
{"material": "amorphous Al₇₀Si₂₂Ti₈ oxide", "nominal_atomic_percent": {"Al": 26.42, "O": 62.26, "Si": 8.3, "Ti": 3.02}, "how_its_cells_were_made": "The learned potential PET-MAD-S 1.6 cooled 6 melts of about 98 atoms (starting temperature 3700 to 4200 K) at 82 to 92 K/ps, with its pressure corrected to DFT's, to 45% of their starting temperature, and then to 300 K in a few ps. VASP, in r²SCAN+rVV10 without spin, then relaxed each glass's atoms and volume at 0 K. Springs kept the hot anions from pairing. So fast a quench leaves more disorder than a real glass has, and the composition may really crystallise or unmix.", "cell": "Number 6 of 6. One cell's values scatter about the glass's.", "atoms_in_the_cell": {"Al": 26, "O": 61, "Si": 8, "Ti": 3}, "structure": {"method": "A learned potential's quench, last relaxed in r²SCAN+rVV10 by our DFT code.", "cubic_cell_side_angstrom": 10.275, "positions_angstrom": {"Al": [[1.76, 0.52, 2.45], [7.88, 9.06, 2.27], [1.44, 3.25, 8.48], [0.74, 5.62, 6.97], [6.27, 6.7, 5.17], [9.9, 9.56, 4.64], [5.23, 7.56, 2.19], [7.21, 0.9, 4.49], [5.36, 7.11, 8.17], [0.9, 4.72, 3.14], [1.5, 0.4, 9.88], [8.82, 0.97, 7.11], [9.03, 6.51, 4.73], [8.15, 5.84, 2.2], [2.65, 0.45, 7.46], [8.45, 6.76, 7.74], [2.05, 2.91, 5.5], [7.22, 7.06, 10.2], [3.26, 7.92, 6.57], [5.67, 0.77, 6.82], [9.55, 3.38, 5.22], [3.63, 0.04, 4.9], [5.22, 0.44, 2.67], [5.7, 4.53, 1.41], [0.37, 8.84, 7.53], [1.78, 7.38, 4.41]], "O": [[0.7, 0.25, 3.73], [2.28, 5.61, 3.79], [8.29, 9.8, 3.86], [7.81, 6.98, 6.11], [6.65, 1.55, 2.9], [7.71, 3.3, 8.76], [8.13, 7.5, 1.46], [6.1, 9.08, 2.42], [9.44, 2.45, 6.63], [7.48, 6.57, 3.77], [10.22, 3.39, 9.75], [5.76, 8.27, 9.56], [8.35, 0.64, 8.82], [9.76, 9.9, 6.42], [9.66, 5.6, 3.09], [1.24, 1.63, 0.98], [3.03, 8.63, 4.89], [9.79, 5.14, 5.59], [0.19, 9.54, 9.23], [5.69, 4.97, 5.35], [2.01, 9.1, 7.23], [2.08, 6.61, 6.09], [6.85, 6.26, 8.59], [5.12, 0.71, 0.89], [5.76, 0.72, 8.65], [8.6, 9.95, 0.94], [1.78, 7.25, 0.07], [1.38, 3.8, 6.83], [5.48, 3.55, 10.19], [4.68, 4.66, 7.79], [1.34, 1.42, 8.36], [1.67, 7.71, 2.69], [8.37, 5.29, 0.32], [4.41, 4.23, 2.54], [5.48, 2.49, 6.63], [4.23, 10.07, 6.76], [9.48, 2.88, 2.08], [4.89, 6.79, 3.75], [3.55, 7.23, 8.34], [6.0, 6.26, 1.18], [5.41, 0.36, 4.58], [1.75, 9.65, 1.09], [5.12, 7.42, 6.44], [3.42, 0.57, 3.1], [8.34, 8.16, 9.12], [9.29, 5.19, 8.11], [3.76, 5.41, 10.1], [10.16, 7.23, 7.39], [10.26, 7.83, 4.65], [3.6, 3.78, 5.35], [7.6, 2.19, 0.86], [3.14, 10.26, 9.24], [0.86, 3.29, 4.25], [1.36, 4.2, 1.55], [7.18, 4.19, 2.36], [3.9, 8.23, 1.26], [1.61, 5.32, 8.61], [8.28, 2.55, 4.2], [3.08, 3.02, 9.12], [2.56, 1.28, 5.81], [7.32, 0.63, 6.25]], "Si": [[0.41, 3.04, 1.06], [7.87, 2.68, 2.51], [4.23, 4.08, 9.27], [2.28, 8.13, 1.33], [2.61, 6.32, 9.35], [8.82, 4.34, 9.35], [8.88, 9.61, 9.68], [4.93, 3.93, 6.34]], "Ti": [[4.81, 9.87, 9.85], [4.04, 5.14, 3.97], [6.84, 2.02, 9.63]]}}, "density": {"method": "The volume that VASP's r²SCAN+rVV10 gave after the learned potential's quench.", "known_error": "It was 4% from the measured density (root mean square) in 45 oxide glasses and dense films.", "g_per_cm3": 3.13}, "thermal_conductivity": {"method": "Calculated by the harmonic theory of Allen and Feldman, in r²SCAN+rVV10 without spin, by our plane-wave PAW DFT code. That relaxed the cell's atoms again at its volume, to 0.003 eV/Å, and found its force constants by perturbation theory, at 500 eV and Γ. They were interpolated to 4×4×4 wavevectors, with the long-ranged forces of the Born charges. A mode's diffusivity sums its couplings to the others by the heat flux, and we gave that sum's delta function a Gaussian's standard deviation of 1.6 meV, which is four spacings of the lower half of the modes. The modes have Bose–Einstein statistics, and the structure is frozen at every temperature. Anharmonicity, the long free paths of sound waves, any electrons' heat and a film's interfaces are left out.", "known_error": "It usually reads low, and it failed its check on films. For about 55 bulk oxide glasses at room temperature, it gave a median 0.8 of the measured value, and 0.65 to 1.1 for eight in ten. About a quarter of those were measured as diffusivities, which we multiplied by our own heat capacities. For 19 oxide and nitride films the median was 0.8 too, but that range was 0.5 to 1.6, and it predicted the changes between one laboratory's films no better than assuming none. In–Zn and In–Ga–Zn oxides read 0.45 to 0.75, and no oxide of Hf or Zr could be checked. Other temperatures are nearly unchecked, and the cold values can be much lower still, as Si₃N₄'s was at 100 K.", "at_300_k_w_per_m_k": 1.39, "along_x_y_and_z_at_300_k_w_per_m_k": [1.39, 1.2, 1.58], "by_temperature_w_per_m_k": {"100 K": 0.548, "150 K": 0.856, "200 K": 1.09, "250 K": 1.26, "300 K": 1.39, "400 K": 1.55, "500 K": 1.65, "600 K": 1.7}}, "dielectric_response": {"method": "Perturbation theory in r²SCAN+rVV10 by our DFT code, on a shifted 2×2×2 mesh, with the ions' part from the harmonic modes at Γ. One soft mode can dominate that part in a cell.", "known_error": "These weren't themselves checked against measurements. In 356 oxide cells both constants were a median 2% above those of a method in VASP, whose static constant erred by about 25% against measured oxides. That one was 1.6 to 1.8 times too high for five of nine films with much La or Zr, and only 0.4 to 0.6 of the four highest measured constants, those of Nb₂O₅, SrTa₂O₆, LaLuO₃ and a bismuth borate.", "electronic_dielectric_constant": 2.9, "static_dielectric_constant": 8.68, "mean_born_charges_e": {"Al": 2.86, "O": -1.84, "Si": 3.28, "Ti": 3.81}}, "run_times": ["r²SCAN+rVV10 relaxation, perturbation theory with a field and Allen–Feldman sums in our DFT code (98 atoms): 393 s on 16 vCPUs (AMD EPYC)."]}